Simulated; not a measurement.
{"material": "amorphous SiO₂/largely crystalline HfO₂ with an oxide layer of 75% Lu and 25% Nb", "family": "dipole layers between amorphous silica and largely crystalline hafnia", "design": {"dopant": "Lu", "codopant": "Nb", "share": 25}, "added_cations_1e14_per_cm2": {"Lu": 5.44, "Nb": 1.81}, "method": "Learned potentials made this structure. NEP89 quenched the two films, and PET-MAD relaxed them, and then, with every mass set to 25 u, melted the middle of the stack at 5000 K, held it at 3200 K for 4.5 ps, cooled it to 1400 K in 9 ps and then to 100 K, and relaxed it. r²SCAN at 500 eV (PAW, Γ point, dipole correction) then relaxed it for up to 12 steps, towards 0.12 eV/Å. Atoms tagged 0 stayed where the potentials put them, and those tagged 2 moved as one body. The undoped stacks' and crystalline oxides' values were calculated beforehand in the DFT code, with the same PAW files. A threshold shift is the vacuum step of a blank, which is the same stack with a layer of HfO₂, less this stack's.", "check_against_measurements": "This method missed its check: for six elements, differences between mean shifts were 0.32 V off, where 0.25 was allowed and predicting no change gives 0.44. That supports a large change's direction, and not its size. The other quantities are unchecked. No measured shift was compared for Lu. No measured shift was compared for Nb.", "limits": "There is no silicon channel, gate metal or fixed charge, and the layer was put at the interface by hand. The potentials have no explicit long-range electrostatics. PET-MAD's energies favour large dipoles more than r²SCAN's do, so it probably exaggerates differences between layers. The slab's free faces can set its gap. The melt's height is fixed by an assumed volume for each oxide, which the added thickness mostly repeats.", "note": "This is one small glass. Its step scatters from glass to glass by 0.6 to 1.2 V, depending on the layer, so only the mean of many is a prediction. A state's shares are as the DFT code divides it among the atoms, and another division would give other shares.", "zero_of_the_shifts": "The blank only adds HfO₂ to HfO₂, which should shift nothing, yet its vacuum step lies 0.26 ± 0.05 V from that of the stack with no layer, for an unknown cause. So the zero of these shifts is unsure by about that much, and those from the blank were mostly more negative than the measured ones. This layer's mean shift is negative from the blank and positive from the stack with no layer, so the calculation doesn't show which way it moves a threshold.", "threshold_shift_of_all_cells_V": {"mean": -0.088, "standard_error": 0.078, "cells": 126, "mean_from_the_stack_with_no_layer": 0.186}, "r2SCAN": {"vacuum_step_hafnia_less_silica_eV": -1.579, "slab_gap_eV": 4.164, "highest_filled_state_shares": {"O": 0.9, "Si": 0.02, "Hf": 0.01, "Lu": 0.08, "Nb": 0.0}, "lowest_empty_state_shares": {"O": 0.35, "Si": 0.0, "Hf": 0.2, "Lu": 0.03, "Nb": 0.41}, "threshold_shift_V": 0.059, "largest_force_left_eV_per_angstrom": 0.099, "dopants": {"Lu": {"effective_coordination_number": 4.85, "oxygen_bond_angstrom": 2.199, "share_of_its_oxygens_on_Si": 0.63, "share_of_its_oxygens_on_Hf": 0.22}, "Nb": {"effective_coordination_number": 4.36, "oxygen_bond_angstrom": 1.906, "share_of_its_oxygens_on_Si": 0.2, "share_of_its_oxygens_on_Hf": 0.4}}, "Si_O_Si_bridges": 39, "oxygens_on_one_Si": 18, "O_O_bonds": 0}, "structure_from_the_learned_potentials": {"cell_angstrom": [10.5, 10.5, 29.0], "elements": "O Si O Si O O O Si O O Si Si O O Si Si O Si O Si O O O O O O Si O O Si Si O Si O O O O O O O O O Si O Si Si Si Si O O O O O O O O Si Si O O O O Si Si O O Si O O O O Si O O Hf O Hf O O O O O O O Hf Hf O Hf O O O O O O O O O O O Hf O Hf O O O Hf Hf O Hf O Hf O O O O Hf O O O O O Hf Hf Hf O Hf O Hf O O O O O Hf Hf O Hf Hf Hf O Hf O Hf O O Lu O O Nb Lu O O Lu Lu O O O Nb O O Lu O Lu O O O", "tags": "1001101011100111000101100011100111001000000110010111100010001011001111101211211111111112221221112222222121112221222121212221111122212112222111221111111111111111111111", "positions_angstrom": [[2.848, 5.319, 12.044], [8.084, 5.656, 6.432], [2.458, 1.23, 7.628], [8.497, 0.14, 11.316], [3.99, 6.225, 9.793], [4.621, 7.228, 5.337], [2.386, 2.952, 9.733], [8.967, 0.831, 7.017], [6.024, 8.075, 10.439], [6.1, 8.713, 13.153], [1.787, 2.134, 11.031], [7.81, 8.662, 6.634], [7.625, 8.585, 8.267], [9.406, 4.105, 9.624], [3.105, 6.585, 11.132], [6.578, 9.161, 9.39], [8.011, 5.58, 8.061], [2.859, 3.557, 5.599], [8.404, 7.239, 6.105], [9.124, 5.808, 14.084], [5.014, 1.647, 7.075], [10.296, 5.128, 13.133], [1.288, 0.766, 10.278], [6.356, 9.006, 6.002], [0.539, 3.223, 7.797], [4.599, 8.04, 7.801], [6.445, 4.792, 12.794], [8.222, 1.776, 11.321], [2.899, 10.37, 17.808], [5.016, 5.669, 5.751], [3.93, 6.607, 8.227], [7.282, 10.219, 10.389], [1.219, 7.374, 9.012], [0.563, 2.942, 11.749], [9.648, 1.973, 6.068], [4.716, 5.544, 7.329], [8.703, 9.932, 12.71], [10.43, 6.488, 8.785], [6.643, 5.344, 5.667], [5.637, 10.237, 8.59], [2.336, 6.854, 7.985], [2.965, 3.714, 7.211], [6.07, 1.26, 8.222], [6.782, 3.825, 11.501], [5.541, 7.776, 12.006], [10.417, 3.417, 6.278], [4.815, 8.59, 6.271], [3.585, 10.154, 16.308], [9.85, 0.458, 8.311], [8.833, 6.295, 10.765], [4.511, 8.802, 16.31], [9.773, 9.192, 15.298], [1.64, 7.163, 10.59], [3.967, 4.629, 5.004], [7.546, 1.38, 7.575], [0.984, 8.976, 8.876], [4.59, 4.303, 15.228], [3.644, 0.997, 6.486], [3.87, 9.921, 6.056], [9.304, 4.615, 6.047], [2.788, 2.099, 12.309], [1.226, 3.705, 5.296], [9.116, 5.635, 9.282], [6.565, 2.237, 11.063], [8.76, 9.914, 6.229], [3.258, 1.998, 5.24], [0.307, 10.318, 9.424], [9.749, 9.832, 10.578], [6.111, 2.227, 9.517], [5.586, 1.494, 12.024], [2.42, 10.087, 15.148], [2.073, 2.758, 8.163], [3.91, 7.757, 11.907], [3.219, 9.065, 22.174], [10.182, 6.232, 19.89], [3.252, 3.546, 14.691], [1.466, 7.951, 22.459], [1.533, 10.392, 20.047], [5.921, 1.574, 18.194], [4.962, 2.548, 20.321], [6.805, 1.078, 14.49], [1.424, 7.678, 20.288], [3.26, 7.734, 18.455], [8.546, 5.1, 20.194], [3.169, 1.029, 19.796], [3.177, 6.429, 19.929], [1.764, 4.776, 16.911], [10.217, 0.038, 23.562], [8.466, 4.136, 23.988], [4.964, 4.135, 23.996], [6.622, 7.347, 18.068], [8.468, 1.33, 23.937], [1.469, 9.39, 23.986], [4.19, 5.326, 18.546], [8.434, 7.637, 20.209], [1.449, 2.403, 20.337], [10.216, 9.065, 22.173], [8.465, 9.387, 23.988], [4.966, 6.578, 23.939], [3.218, 5.285, 23.564], [10.214, 1.288, 21.978], [3.219, 0.034, 23.565], [1.464, 6.579, 23.931], [10.279, 10.039, 18.298], [1.462, 1.331, 23.935], [10.17, 0.934, 19.799], [0.497, 6.23, 16.599], [10.06, 4.875, 18.227], [6.717, 0.036, 23.564], [3.219, 3.816, 22.173], [8.465, 2.7, 22.462], [7.968, 2.578, 16.886], [6.713, 3.816, 22.175], [3.218, 1.288, 21.982], [4.967, 9.386, 23.992], [8.533, 3.596, 18.62], [6.711, 6.539, 21.982], [8.176, 10.377, 19.685], [6.714, 9.067, 22.172], [3.109, 2.565, 18.353], [10.216, 6.538, 21.978], [8.465, 7.951, 22.462], [6.715, 5.284, 23.566], [6.454, 0.852, 19.995], [10.224, 7.414, 18.239], [4.962, 3.44, 18.39], [5.046, 7.166, 20.398], [1.455, 8.917, 18.538], [1.469, 4.137, 23.988], [3.218, 6.539, 21.981], [4.97, 1.329, 23.94], [4.798, 10.354, 20.086], [8.468, 6.576, 23.932], [1.358, 3.627, 18.529], [6.859, 6.314, 19.859], [10.218, 3.814, 22.173], [4.966, 7.948, 22.463], [1.468, 2.7, 22.461], [10.218, 5.285, 23.561], [6.674, 4.512, 18.73], [4.77, 7.116, 17.243], [10.287, 2.336, 18.366], [4.966, 2.698, 22.465], [6.715, 1.29, 21.981], [5.322, 3.374, 16.347], [8.476, 8.886, 18.213], [7.898, 4.816, 13.51], [8.719, 7.308, 13.616], [6.703, 1.331, 16.319], [9.84, 7.93, 11.926], [8.413, 2.362, 20.227], [5.94, 6.206, 12.314], [9.188, 3.954, 11.609], [7.656, 9.389, 14.423], [0.93, 8.805, 12.936], [1.006, 6.795, 14.705], [4.586, 0.845, 15.789], [0.979, 8.742, 14.783], [9.291, 5.637, 15.663], [4.63, 5.839, 15.685], [1.767, 4.142, 13.234], [5.459, 3.984, 13.804], [4.432, 1.735, 13.717], [1.494, 8.097, 16.677], [7.396, 10.11, 16.649], [1.527, 5.14, 19.875]]}, "structure_after_r2SCAN": {"cell_angstrom": [10.5, 10.5, 29.0], "elements": "O Si O Si O O O Si O O Si Si O O Si Si O Si O Si O O O O O O Si O O Si Si O Si O O O O O O O O O Si O Si Si Si Si O O O O O O O O Si Si O O O O Si Si O O Si O O O O Si O O Hf O Hf O O O O O O O Hf Hf O Hf O O O O O O O O O O O Hf O Hf O O O Hf Hf O Hf O Hf O O O O Hf O O O O O Hf Hf Hf O Hf O Hf O O O O O Hf Hf O Hf Hf Hf O Hf O Hf O O Lu O O Nb Lu O O Lu Lu O O O Nb O O Lu O Lu O O O", "tags": "1001101011100111000101100011100111001000000110010111100010001011001111101211211111111112221221112222222121112221222121212221111122212112222111221111111111111111111111", "positions_angstrom": [[2.863, 5.317, 12.06], [8.084, 5.656, 6.432], [2.458, 1.23, 7.628], [8.504, 0.067, 11.324], [3.994, 6.192, 9.784], [4.621, 7.228, 5.337], [2.37, 2.949, 9.74], [8.967, 0.831, 7.017], [6.015, 8.019, 10.392], [6.108, 8.651, 13.082], [1.806, 2.129, 11.064], [7.81, 8.662, 6.634], [7.625, 8.585, 8.267], [9.44, 4.109, 9.625], [3.101, 6.565, 11.113], [6.563, 9.143, 9.379], [8.011, 5.58, 8.061], [2.859, 3.557, 5.599], [8.404, 7.239, 6.105], [8.951, 5.75, 14.015], [5.014, 1.647, 7.075], [10.14, 5.312, 12.972], [1.137, 0.84, 10.284], [6.356, 9.006, 6.002], [0.539, 3.223, 7.797], [4.599, 8.04, 7.801], [6.37, 4.692, 12.757], [8.251, 1.712, 11.317], [2.749, 10.021, 17.808], [5.016, 5.669, 5.751], [3.93, 6.607, 8.227], [7.271, 10.166, 10.416], [1.219, 7.375, 9.004], [0.71, 3.041, 11.892], [9.648, 1.973, 6.068], [4.716, 5.544, 7.329], [8.737, 9.863, 12.722], [10.43, 6.488, 8.785], [6.643, 5.344, 5.667], [5.637, 10.237, 8.59], [2.336, 6.854, 7.985], [2.965, 3.714, 7.211], [6.07, 1.26, 8.222], [6.772, 3.759, 11.47], [5.536, 7.705, 11.95], [10.417, 3.417, 6.278], [4.815, 8.59, 6.271], [3.523, 9.85, 16.345], [9.85, 0.458, 8.311], [8.734, 6.303, 10.708], [4.45, 8.506, 16.415], [9.872, 8.884, 15.221], [1.651, 7.136, 10.562], [3.967, 4.629, 5.004], [7.546, 1.38, 7.575], [0.984, 8.976, 8.876], [4.508, 4.074, 15.183], [3.644, 0.997, 6.486], [3.87, 9.921, 6.056], [9.304, 4.615, 6.047], [2.871, 1.684, 12.165], [1.226, 3.705, 5.296], [9.11, 5.634, 9.272], [6.58, 2.169, 11.071], [8.76, 9.914, 6.229], [3.258, 1.998, 5.24], [0.277, 10.302, 9.428], [9.735, 9.742, 10.57], [6.108, 2.193, 9.535], [5.658, 1.414, 12.072], [2.396, 9.72, 15.154], [2.073, 2.758, 8.163], [3.908, 7.745, 11.879], [3.037, 8.579, 22.182], [10.025, 5.822, 19.88], [3.174, 3.365, 14.59], [1.285, 7.465, 22.467], [1.383, 9.967, 20.061], [5.796, 1.219, 18.18], [4.774, 2.111, 20.318], [6.746, 0.84, 14.504], [1.244, 7.246, 20.301], [3.101, 7.367, 18.501], [8.406, 4.674, 20.208], [3.017, 0.624, 19.796], [3.007, 6.016, 19.927], [1.593, 4.31, 16.886], [10.036, -0.448, 23.57], [8.284, 3.649, 23.996], [4.783, 3.649, 24.003], [6.491, 6.94, 18.093], [8.287, 0.843, 23.945], [1.288, 8.903, 23.994], [4.029, 4.949, 18.528], [8.281, 7.201, 20.215], [1.258, 1.964, 20.338], [10.035, 8.579, 22.181], [8.284, 8.901, 23.996], [4.785, 6.092, 23.946], [3.037, 4.799, 23.572], [10.032, 0.802, 21.985], [3.037, -0.452, 23.573], [1.282, 6.093, 23.939], [10.119, 9.642, 18.317], [1.281, 0.845, 23.942], [10.007, 0.522, 19.812], [0.411, 5.838, 16.606], [9.883, 4.49, 18.197], [6.536, -0.45, 23.572], [3.038, 3.329, 22.181], [8.284, 2.214, 22.47], [7.822, 2.27, 16.894], [6.531, 3.33, 22.182], [3.037, 0.802, 21.99], [4.786, 8.9, 23.999], [8.374, 3.195, 18.661], [6.53, 6.053, 21.99], [7.988, 9.954, 19.684], [6.533, 8.581, 22.18], [2.946, 2.186, 18.374], [10.035, 6.051, 21.986], [8.284, 7.465, 22.47], [6.534, 4.798, 23.574], [6.279, 0.453, 19.982], [10.104, 7.031, 18.236], [4.792, 3.054, 18.345], [4.879, 6.735, 20.403], [1.3, 8.529, 18.56], [1.288, 3.651, 23.996], [3.037, 6.052, 21.988], [4.789, 0.843, 23.948], [4.64, 9.935, 20.052], [8.287, 6.09, 23.94], [1.182, 3.204, 18.515], [6.7, 5.884, 19.877], [10.036, 3.327, 22.181], [4.785, 7.462, 22.471], [1.287, 2.213, 22.468], [10.036, 4.799, 23.569], [6.492, 4.084, 18.81], [4.633, 6.785, 17.297], [10.099, 1.932, 18.388], [4.784, 2.212, 22.473], [6.534, 0.804, 21.988], [5.173, 3.105, 16.316], [8.317, 8.475, 18.227], [7.812, 4.685, 13.509], [8.515, 7.241, 13.602], [6.599, 0.993, 16.314], [9.748, 7.804, 11.901], [8.244, 1.927, 20.251], [5.899, 6.125, 12.287], [9.23, 3.85, 11.587], [7.674, 9.198, 14.387], [0.965, 8.247, 12.97], [1.24, 6.257, 14.768], [4.497, 0.548, 15.81], [1.052, 8.352, 14.802], [9.22, 5.522, 15.574], [4.51, 5.595, 15.697], [1.669, 4.522, 13.461], [5.408, 3.875, 13.777], [4.321, 1.523, 13.638], [1.398, 7.691, 16.684], [7.345, 9.766, 16.608], [1.365, 4.722, 19.842]]}, "run_times": ["melt and quench of 2 cells with the learned potential PET-MAD, 64 runs (166 atoms): 3,004 to 6,030 s each on 4 vCPUs (AMD EPYC).", "r²SCAN relaxation, 127 runs (166 atoms): 113 to 1,209 s each on 16 vCPUs (AMD EPYC, Intel Xeon).", "HSE06 single point, 4 runs (166 atoms): 428 to 587 s each on 16 vCPUs (AMD EPYC)."]}